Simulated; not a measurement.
{"formula": "LiDySe2", "space_group": "R-3m", "property": "electronic permittivity and Born charges", "method": {"name": "HSE06 perturbation theory, with the ions held, on the structure from r²SCAN", "program": "our DFT code", "known_error": "In our tests of HSE06 on 19 crystals without moments, the electronic permittivity was typically 2% from the measured one, and at worst 35% too low, but no tested crystal had 4f in the core."}, "notes": ["The indices and the reflectance, at normal incidence, hold well below the gap and above the vibrations, and the polarisability is by Clausius and Mossotti's relation. A single permittivity is a mean over directions, and the single index and the reflectance follow from the mean electronic permittivity. The principal indices are listed lowest first, and the birefringence is their spread.", "Tensors have x along a and y in the plane of a and b, and a Born tensor is that of the atom at its site's listed position, with a row for each direction of the field.", "The structure's stability wasn't tested in HSE06.", "The remaining notes are on the crystal's structure and ground state.", "Dy is calculated as trivalent, with its 4f electrons held in the core, so their moment and levels are left out. Its PAW file is pslibrary's, regenerated with an added f projector that was set by agreement with VASP.", "The gap in r²SCAN is typically 20 to 30% too narrow, by our tests."], "caution": "The crystal's structure or ground state is in some doubt; see the notes after the results.", "values": {"electronic_permittivity": 5.98, "refractive_index": 2.44, "principal_refractive_indices": [2.307, 2.51, 2.51], "birefringence": 0.203, "reflectance_below_the_gap": 0.176, "electronic_polarisability_Å3_per_formula_unit": 13.8, "electronic_permittivity_tensor": [[6.3, 0, 0], [0, 6.3, 0], [0, 0, 5.32]], "born_charges_e": [{"site": "Li", "mean": 1.44, "tensor": [[1.28, 0, 0], [0, 1.28, 0], [0, 0, 1.75]]}, {"site": "Dy", "mean": 3.56, "tensor": [[4.19, 0, 0], [0, 4.19, 0], [0, 0, 2.31]]}, {"site": "Se", "mean": -2.5, "tensor": [[-2.73, 0, 0], [0, -2.73, 0], [0, 0, -2.03]]}]}, "structure": {"cell": {"a": 4.054, "c": 19.463}, "sites": [["Li", "3a", 0, 0, 0], ["Dy", "3b", 0, 0, 0.5], ["Se", "6c", 0, 0, 0.2504]], "relaxed_in": "r²SCAN", "starting_structure": "a calculated one from the Materials Project"}, "ground_state": {"method": "r²SCAN", "program": "our DFT code", "energy_above_hull_meV_per_atom": 0, "magnetic_order_without_4f_moments": "none"}, "repeats": [{"of": "the electrons' response", "report": ["Electronic permittivity: no result. By our estimate, VASP's finite fields in HSE06 would take longer for this cell and gap than we allow."]}], "notes_on_the_results": {"notes": ["The field's first k-mesh was too coarse, so HSE06's response is from a finer one.", "The remaining notes are on the crystal's structure and ground state.", "Learned potentials relaxed some other structures of this formula and put them higher, and DFT didn't calculate them, so one may still be lower."]}, "run_times": {"this_property": ["Our DFT code, HSE06 single point (4 atoms, 36 k-points): 11 s on 16 vCPUs (AMD EPYC).", "Our DFT code, HSE06 DFPT permittivity and Born charges with their ground state (4 atoms, 36 k-points): 68 s on 16 vCPUs (AMD EPYC).", "Our DFT code, HSE06 DFPT permittivity and Born charges with their ground state (4 atoms, 108 k-points, 864-point k-mesh for the field's response in a reduced basis, 1,176-point k-mesh for the sum of the electric susceptibility, 3×3×3 k-mesh for the exact exchange in that response): 4.9 min on 32 vCPUs (AMD EPYC).", "Together these used 3.0 vCPU-hours."]}}